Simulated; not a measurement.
{"formula": "SrTiO3", "space_group": "P4mm", "property": "point defect", "of": {"defect": "interstitial O"}, "method": {"name": "HSE06 supercell at one k-point, with the atoms held where r²SCAN left them after a search in PBEsol, and corrected for its size", "program": "VASP 6.6.1, with our DFT code for the band gap and the permittivities, and pydefect 0.10.1 for the correction", "known_error": "This sort of defect wasn't checked systematically, but donors' levels deeper than 0.1 eV were 0.3 eV from measured ones on average, and anion vacancies' 0.5 eV."}, "notes": ["Only its likeliest places were calculated, so a lower one may have been missed. Only the nearest neighbours are listed, so longer bonds may be left out.", "In such a compound of Ti, HSE06's gap may be too wide as well as too narrow, and the levels' depths err with it.", "The remaining notes are on the crystal's structure and ground state.", "The gap in r²SCAN is typically 20 to 30% too narrow, by our tests."], "caution": "Some of these results are doubtful; see the notes after them.", "structure": {"cell": {"a": 3.904, "c": 3.922}, "sites": [["Sr", "1a", 0, 0, 0], ["Ti", "1b", 0.5, 0.5, 0.4965], ["O", "1b", 0.5, 0.5, 0.0161], ["O", "2c", 0.5, 0, 0.516]], "relaxed_in": "r²SCAN", "starting_structure": "a calculated one from the Open Quantum Materials Database"}, "values": {"host_band_gap_eV": 3.36, "stable_charges": [0, -2], "further_charges_may_be_stable": true, "transition_levels": [{"charges": "0/-2", "above_valence_band_eV": 2.18, "below_conduction_band_eV": 1.18}]}, "ground_state": {"method": "r²SCAN", "program": "our DFT code", "energy_above_hull_meV_per_atom": 0, "magnetic_order": "none"}, "notes_on_the_results": {"notes": ["By its imaginary polar vibration the perfect crystal would distort at 0 K, and these numbers are for the undistorted form.", "Charges from 0 to −2 were calculated, in a supercell of 60 atoms whose images lie 9.6 Å apart. There, at one mean-value k-point, away from Γ, VASP relaxed nine defect structures with PBEsol, and then, with r²SCAN, the best at each charge that the defect held. A relaxation stops, often at its first step in the second functional, once it is predicted to gain under 4 meV more in the first or 8 meV in the second, and that gain is counted. One that runs out of steps may have up to 50 meV left. The size correction (after Kumagai and Oba) uses a static permittivity taken as 109 to over 200 by axis. In our DFT code's perturbation theory with r²SCAN a polar vibration is imaginary, at 51i cm⁻¹, so the crystal has no static permittivity of its own, and that vibration is taken as real and very soft.", "VASP then ran HSE06 on four of the defect's structures and on the perfect cell, with the atoms held. Those are the states that were stable in r²SCAN or might become so, and the hybrid hasn't tested any other charge. The valence-band top is the perfect cell's highest level, moved by r²SCAN's step from its k-point to the true top, and the gap of 3.4 eV is HSE06's by our DFT code.", "As the Fermi level rises through the gap, the defect's charge goes from 0 to −2. (0/−2) lies 2.18 eV above the valence-band top and 1.18 eV below the conduction-band bottom. It takes more than one electron at once (negative U), and there the charge −1 lies 0.48 eV higher. No positive state was found to be stable in the gap.", "Counting from the valence-band top, the study from r²SCAN's energies, in the same gap, has (0/−2) at 2.07 eV.", "At a charge of −2, it has 2 Ti at 1.96 Å, 1 O at 2.18 Å and 2 Sr at 2.35 Å, and one O atom has moved 1.1 Å away from it. At a charge of 0, it has 1 O at 1.45 Å, and one O atom has moved 0.7 Å away from it.", "At a charge of 0, HSE06 leaves a force of 1.0 eV/Å, net of any in the perfect cell, on an atom, so that state might gain up to some tenths of an eV by relaxing.", "No run was made at a positive charge, since the search stops where PBEsol shows no level of the defect's own for more holes, so such a state isn't ruled out."]}, "run_times": {"this_property": ["Our DFT code, r²SCAN single point, 2 runs (5 atoms): 5 s (128 k-points) and 13 s (588 k-points) on 4 vCPUs.", "Our DFT code, HSE06 single point with band energies (5 atoms, 128 k-points, bands at 2 k-points): 11 s on 16 vCPUs (AMD EPYC).", "Our DFT code, r²SCAN single point with band energies (5 atoms, 384 k-points, bands at 4 k-points): 6 s on 4 vCPUs (AMD EPYC).", "Our DFT code, r²SCAN DFPT Γ-point phonons, permittivity and Born charges with their ground state (5 atoms, 250 k-points, further k-points of its own for the field's response): 21 s on 4 vCPUs (AMD EPYC).", "pydefect, finite-size charge corrections, 16 runs: 2 to 4 s each on 4 vCPUs (AMD EPYC), summing to 47 s.", "Its runs, timed or not, include those on the perfect crystal, and the semilocal search for the defect's structures."]}}